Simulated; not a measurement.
{"material": "amorphous SiO₂/largely crystalline HfO₂ with an oxide layer of 75% Sn and 25% Na", "family": "dipole layers between amorphous silica and largely crystalline hafnia", "design": {"dopant": "Na", "codopant": "Sn", "share": 75}, "added_cations_1e14_per_cm2": {"Na": 1.81, "Sn": 5.44}, "method": "Learned potentials made this structure. NEP89 quenched the two films, and PET-MAD relaxed them, and then, with every mass set to 25 u, melted the middle of the stack at 5000 K, held it at 3200 K for 4.5 ps, cooled it to 1400 K in 9 ps and then to 100 K, and relaxed it. r²SCAN at 500 eV (PAW, Γ point, dipole correction) then relaxed it for up to 12 steps, towards 0.12 eV/Å. Atoms tagged 0 stayed where the potentials put them, and those tagged 2 moved as one body. The undoped stacks' and crystalline oxides' values were calculated beforehand in the DFT code, with the same PAW files. A threshold shift is the vacuum step of a blank, which is the same stack with a layer of HfO₂, less this stack's.", "check_against_measurements": "This method missed its check: for six elements, differences between mean shifts were 0.32 V off, where 0.25 was allowed and predicting no change gives 0.44. That supports a large change's direction, and not its size. The other quantities are unchecked. No measured shift was compared for Na. No measured shift was compared for Sn.", "limits": "There is no silicon channel, gate metal or fixed charge, and the layer was put at the interface by hand. The potentials have no explicit long-range electrostatics. PET-MAD's energies favour large dipoles more than r²SCAN's do, so it probably exaggerates differences between layers. The slab's free faces can set its gap. The melt's height is fixed by an assumed volume for each oxide, which the added thickness mostly repeats.", "note": "This is one small glass. Its step scatters from glass to glass by 0.6 to 1.2 V, depending on the layer, so only the mean of many is a prediction. A state's shares are as the DFT code divides it among the atoms, and another division would give other shares.", "zero_of_the_shifts": "The blank only adds HfO₂ to HfO₂, which should shift nothing, yet its vacuum step lies 0.26 ± 0.05 V from that of the stack with no layer, for an unknown cause. So the zero of these shifts is unsure by about that much, and those from the blank were mostly more negative than the measured ones.", "threshold_shift_of_all_cells_V": {"mean": -0.454, "standard_error": 0.077, "cells": 123, "mean_from_the_stack_with_no_layer": -0.196}, "r2SCAN": {"vacuum_step_hafnia_less_silica_eV": -0.37, "slab_gap_eV": 2.973, "highest_filled_state_shares": {"O": 0.95, "Si": 0.0, "Hf": 0.05, "Sn": 0.0, "Na": 0.0}, "lowest_empty_state_shares": {"O": 0.59, "Si": 0.02, "Hf": 0.07, "Sn": 0.31, "Na": 0.02}, "threshold_shift_V": -0.628, "largest_force_left_eV_per_angstrom": 0.426, "dopants": {"Na": {"effective_coordination_number": 5.02, "oxygen_bond_angstrom": 2.526, "share_of_its_oxygens_on_Si": 0.56, "share_of_its_oxygens_on_Hf": 0.33}, "Sn": {"effective_coordination_number": 4.81, "oxygen_bond_angstrom": 2.026, "share_of_its_oxygens_on_Si": 0.2, "share_of_its_oxygens_on_Hf": 0.72}}, "Si_O_Si_bridges": 45, "oxygens_on_one_Si": 6, "O_O_bonds": 0}, "structure_from_the_learned_potentials": {"cell_angstrom": [10.5, 10.5, 29.0], "elements": "O O Si Si Si Si O Si O O O Si O O O O O O O O Si Si Si Si O O O O O O O Si O O O O O O Si O Si O O O Si Si Si Si O O Si Si Si O O O Si O O O O O O Si Si Si O O O O O O Hf O O O Hf O Hf O O Hf Hf O Hf O O O O Hf O Hf Hf O O O O O O O O O O O O O O O O Hf O O Hf Hf O Hf O O O O Hf Hf Hf O Hf Hf Hf Hf O O O O O O Hf O O O O Hf Hf O O Hf Sn O O Na Na Sn O O O Sn O O Sn O O Sn Sn O O O O", "tags": "010000111110011101010010010000100010011011011011111011111011000100110000112111222221222122211122112221212111111212222112121212211211222112112121111111111111111111111", "positions_angstrom": [[1.488, 1.186, 7.002], [3.404, 1.396, 9.867], [5.208, 3.607, 6.346], [2.001, 6.512, 8.567], [0.108, 1.765, 7.697], [2.524, 10.424, 6.776], [0.061, 4.639, 11.893], [8.288, 1.496, 12.018], [1.711, 2.9, 11.165], [1.808, 0.414, 11.673], [7.364, 2.827, 12.252], [10.142, 4.735, 7.997], [2.964, 9.984, 8.295], [9.861, 9.509, 10.375], [4.456, 9.372, 10.193], [9.796, 2.073, 11.884], [0.076, 7.246, 5.203], [1.279, 9.514, 13.944], [6.92, 10.474, 6.215], [3.698, 10.301, 13.751], [5.449, 0.636, 6.549], [6.545, 5.991, 6.488], [4.441, 5.47, 11.672], [3.738, 6.014, 6.211], [5.057, 3.62, 7.963], [6.714, 3.904, 9.963], [7.717, 6.801, 5.732], [5.443, 2.107, 5.869], [2.614, 6.814, 5.379], [1.752, 9.341, 5.845], [2.539, 7.259, 9.89], [5.653, 4.68, 9.026], [9.348, 0.839, 7.187], [1.266, 7.563, 7.571], [7.78, 8.54, 10.995], [9.539, 5.99, 7.176], [3.376, 6.123, 7.796], [2.664, 8.577, 12.027], [9.566, 5.359, 10.875], [9.103, 8.836, 6.318], [2.388, 9.925, 12.857], [0.618, 1.532, 9.276], [10.342, 3.314, 7.216], [0.955, 2.939, 13.739], [7.012, 4.192, 11.507], [9.23, 7.217, 6.132], [1.85, 1.484, 10.423], [10.315, 9.003, 14.373], [4.459, 5.035, 10.096], [9.335, 4.628, 9.427], [0.508, 3.124, 12.224], [4.172, 0.146, 9.174], [3.574, 8.113, 10.812], [8.135, 5.338, 11.645], [9.993, 6.916, 10.807], [9.564, 8.559, 12.958], [9.402, 8.3, 11.393], [7.96, 9.428, 8.412], [5.108, 4.003, 15.453], [7.851, 0.729, 10.608], [6.523, 4.466, 5.92], [3.907, 4.44, 5.783], [3.986, 0.092, 6.029], [8.27, 9.783, 9.98], [1.427, 7.761, 5.954], [8.323, 10.082, 6.985], [5.797, 4.86, 12.354], [4.647, 7.096, 11.537], [5.176, 6.732, 6.021], [1.083, 5.178, 8.607], [6.45, 5.825, 8.139], [5.37, 0.556, 8.168], [7.504, 1.95, 19.653], [9.067, 5.093, 15.727], [7.489, 4.316, 21.975], [0.688, 3.0, 17.661], [5.915, 9.614, 18.374], [9.203, 5.886, 20.233], [7.49, 8.097, 23.354], [0.494, 6.85, 21.772], [3.99, 4.322, 21.984], [5.74, 5.433, 22.258], [3.988, 8.1, 23.36], [2.122, 7.896, 19.892], [5.74, 0.188, 22.267], [0.49, 4.321, 21.984], [9.239, 1.551, 23.747], [5.743, 2.842, 19.734], [2.239, 1.556, 23.754], [3.989, 2.852, 23.378], [5.74, 1.553, 23.744], [0.503, 6.638, 19.648], [7.395, 6.726, 19.61], [3.622, 6.092, 17.735], [2.24, 9.248, 23.791], [2.24, 4.0, 23.797], [3.91, 6.733, 14.855], [2.417, 9.196, 16.787], [9.236, 3.996, 23.796], [0.492, 9.575, 21.974], [3.982, 1.603, 21.791], [7.58, 8.706, 19.468], [2.238, 6.806, 23.738], [6.341, 1.404, 15.547], [7.488, 1.598, 21.789], [9.232, 0.467, 20.164], [9.264, 2.99, 19.432], [5.667, 5.857, 20.185], [8.235, 6.009, 17.923], [5.608, 2.697, 16.931], [10.197, 7.701, 15.293], [3.978, 6.851, 21.774], [0.985, 2.485, 15.666], [0.492, 8.098, 23.359], [5.742, 9.244, 23.786], [2.24, 0.194, 22.272], [7.49, 9.571, 21.968], [2.336, 5.502, 20.004], [5.217, 9.142, 16.29], [3.988, 9.575, 21.974], [1.916, 9.433, 18.653], [0.489, 2.851, 23.379], [4.053, 1.82, 19.579], [9.241, 6.801, 23.726], [0.466, 1.83, 19.565], [9.24, 5.432, 22.258], [2.239, 5.438, 22.263], [3.98, 6.987, 19.558], [5.734, 0.323, 20.099], [5.743, 3.998, 23.797], [7.541, 0.618, 18.094], [2.272, 0.418, 20.025], [5.738, 6.804, 23.725], [0.491, 1.603, 21.792], [7.49, 2.849, 23.375], [4.08, 8.965, 18.989], [8.11, 8.91, 16.866], [9.238, 9.241, 23.784], [9.799, 10.322, 15.172], [9.238, 4.121, 17.456], [9.241, 0.188, 22.267], [3.928, 3.233, 17.938], [7.488, 6.845, 21.77], [2.282, 4.377, 18.197], [9.079, 9.744, 18.47], [6.735, 6.814, 15.298], [3.272, 4.961, 12.664], [7.162, 4.634, 14.507], [6.255, 8.124, 13.057], [8.187, 0.904, 15.294], [10.499, 8.338, 18.699], [5.845, 7.419, 18.223], [9.371, 2.404, 15.928], [8.547, 7.015, 16.182], [2.082, 4.241, 15.901], [0.337, 0.347, 18.167], [3.671, 10.319, 15.795], [0.442, 5.411, 18.09], [7.33, 3.317, 17.678], [3.488, 4.835, 14.659], [5.044, 7.094, 16.412], [4.695, 0.84, 17.711], [2.212, 2.907, 19.709], [2.574, 1.431, 15.801], [8.007, 0.581, 13.294]]}, "structure_after_r2SCAN": {"cell_angstrom": [10.5, 10.5, 29.0], "elements": "O O Si Si Si Si O Si O O O Si O O O O O O O O Si Si Si Si O O O O O O O Si O O O O O O Si O Si O O O Si Si Si Si O O Si Si Si O O O Si O O O O O O Si Si Si O O O O O O Hf O O O Hf O Hf O O Hf Hf O Hf O O O O Hf O Hf Hf O O O O O O O O O O O O O O O O Hf O O Hf Hf O Hf O O O O Hf Hf Hf O Hf Hf Hf Hf O O O O O O Hf O O O O Hf Hf O O Hf Sn O O Na Na Sn O O O Sn O O Sn O O Sn Sn O O O O", "tags": "010000111110011101010010010000100010011011011011111011111011000100110000112111222221222122211122112221212111111212222112121212211211222112112121111111111111111111111", "positions_angstrom": [[1.488, 1.186, 7.002], [3.41, 1.444, 9.796], [5.208, 3.607, 6.346], [2.001, 6.512, 8.567], [0.108, 1.765, 7.697], [2.524, 10.424, 6.776], [-0.056, 4.614, 11.807], [8.207, 1.472, 11.998], [1.657, 2.906, 11.134], [1.801, 0.389, 11.503], [7.362, 2.845, 12.237], [10.142, 4.735, 7.997], [2.964, 9.984, 8.295], [9.875, 9.554, 10.271], [4.472, 9.404, 10.198], [9.739, 1.981, 11.847], [0.076, 7.246, 5.203], [1.476, 9.742, 13.891], [6.92, 10.474, 6.215], [3.857, 10.528, 13.428], [5.449, 0.636, 6.549], [6.545, 5.991, 6.488], [4.422, 5.525, 11.597], [3.738, 6.014, 6.211], [5.057, 3.62, 7.963], [6.691, 3.862, 9.942], [7.717, 6.801, 5.732], [5.443, 2.107, 5.869], [2.614, 6.814, 5.379], [1.752, 9.341, 5.845], [2.534, 7.278, 9.878], [5.653, 4.68, 9.026], [9.348, 0.839, 7.187], [1.266, 7.563, 7.571], [7.822, 8.628, 11.036], [9.539, 5.99, 7.176], [3.376, 6.123, 7.796], [2.702, 8.596, 12.002], [9.474, 5.419, 10.849], [9.103, 8.836, 6.318], [2.496, 10.027, 12.699], [0.596, 1.566, 9.253], [10.342, 3.314, 7.216], [0.808, 3.002, 13.654], [6.961, 4.186, 11.486], [9.23, 7.217, 6.132], [1.854, 1.528, 10.348], [10.441, 9.47, 14.247], [4.444, 5.065, 10.034], [9.287, 4.689, 9.392], [0.4, 3.109, 12.142], [4.172, 0.146, 9.174], [3.597, 8.117, 10.785], [8.03, 5.389, 11.584], [9.958, 6.963, 10.848], [9.757, 8.826, 12.87], [9.458, 8.406, 11.37], [7.96, 9.428, 8.412], [4.972, 4.478, 15.245], [7.794, 0.756, 10.551], [6.523, 4.466, 5.92], [3.907, 4.44, 5.783], [3.986, 0.092, 6.029], [8.273, 9.819, 9.96], [1.427, 7.761, 5.954], [8.323, 10.082, 6.985], [5.711, 4.814, 12.297], [4.708, 7.131, 11.442], [5.176, 6.732, 6.021], [1.083, 5.178, 8.607], [6.45, 5.825, 8.139], [5.37, 0.556, 8.168], [7.363, 2.422, 19.233], [8.956, 5.533, 15.268], [7.313, 4.759, 21.514], [0.495, 3.359, 17.281], [5.701, 10.022, 18.03], [9.018, 6.305, 19.765], [7.314, 8.54, 22.893], [0.318, 7.293, 21.312], [3.813, 4.764, 21.524], [5.564, 5.875, 21.797], [3.812, 8.543, 22.899], [1.941, 8.296, 19.402], [5.564, 0.631, 21.806], [0.314, 4.764, 21.523], [9.063, 1.994, 23.286], [5.57, 3.24, 19.119], [2.062, 1.999, 23.293], [3.813, 3.295, 22.917], [5.564, 1.996, 23.284], [0.322, 7.056, 19.184], [7.235, 7.148, 19.15], [3.47, 6.447, 17.294], [2.064, 9.691, 23.33], [2.063, 4.443, 23.336], [3.768, 7.048, 14.475], [2.45, 9.571, 16.418], [9.06, 4.439, 23.335], [0.316, 10.018, 21.514], [3.806, 2.046, 21.33], [7.461, 9.138, 18.922], [2.062, 7.248, 23.277], [6.127, 1.789, 15.254], [7.312, 2.041, 21.328], [9.105, 0.897, 19.688], [9.112, 3.438, 19.04], [5.512, 6.246, 19.727], [8.124, 6.565, 17.445], [5.481, 3.122, 16.637], [10.206, 8.288, 15.312], [3.801, 7.294, 21.313], [0.666, 2.34, 15.486], [0.315, 8.541, 22.898], [5.566, 9.687, 23.325], [2.064, 0.637, 21.811], [7.314, 10.014, 21.507], [2.154, 5.928, 19.559], [5.196, 9.514, 15.924], [3.812, 10.018, 21.514], [1.778, 9.839, 18.2], [0.313, 3.294, 22.918], [3.829, 2.241, 19.155], [9.065, 7.244, 23.265], [0.307, 2.272, 19.133], [9.063, 5.875, 21.797], [2.063, 5.881, 21.802], [3.8, 7.344, 19.127], [5.584, 0.77, 19.685], [5.566, 4.441, 23.336], [7.385, 1.101, 17.663], [2.088, 0.842, 19.55], [5.562, 7.247, 23.264], [0.315, 2.046, 21.331], [7.313, 3.292, 22.914], [3.942, 9.352, 18.683], [8.061, 9.646, 16.212], [9.062, 9.684, 23.323], [9.998, 10.989, 14.751], [9.11, 4.514, 16.977], [9.065, 0.631, 21.806], [3.679, 3.548, 17.514], [7.312, 7.287, 21.31], [2.098, 4.762, 17.73], [8.946, 10.213, 18.019], [6.642, 7.314, 14.885], [3.159, 5.1, 12.485], [6.988, 5.017, 14.282], [6.108, 9.028, 13.012], [7.97, 1.042, 15.224], [10.328, 8.802, 18.27], [5.667, 7.816, 17.81], [9.054, 2.693, 15.706], [8.461, 7.45, 15.715], [1.832, 4.503, 15.6], [0.21, 0.807, 17.601], [3.724, 10.766, 15.476], [0.261, 5.805, 17.652], [7.195, 3.88, 17.281], [3.256, 5.143, 14.476], [4.909, 7.475, 15.99], [4.509, 1.186, 17.342], [2.015, 3.347, 19.332], [2.518, 1.758, 15.453], [7.781, 0.514, 13.226]]}, "run_times": ["melt and quench of 2 cells with the learned potential PET-MAD, 64 runs (165 atoms): 2,116 to 9,102 s each on 4 vCPUs (AMD EPYC, Intel Xeon).", "r²SCAN relaxation, 128 runs (165 atoms): 138 to 1,027 s each on 16 vCPUs (AMD EPYC, Intel Xeon).", "HSE06 single point, 4 runs (165 atoms): 750 to 912 s each on 16 vCPUs (Intel Xeon)."]}